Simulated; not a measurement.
{"formula": "TiFeGa5", "space_group": "P4/mmm", "property": "plasma frequency and Fermi velocity", "method": {"name": "r²SCAN", "program": "The DFT code and BoltzTraP2 26.3.1", "known_error": "In our tests on 28 metals, its plasma frequencies missed the measured ones by 13% in the median and were mostly too high, most of all in the magnets Fe and FeSn, at 1.7 and 2.6 times the measured."}, "notes": ["BoltzTraP2 interpolated the bands from 625 irreducible k-points. The sums over the Fermi surface are at 300 K, without spin–orbit coupling. The plasma frequency is Drude's, unscreened. All electrons are taken to have one mean free path λ, which isn't calculated. Correlations that make electrons heavier are left out.", "These are the figures of the magnetic order that is given, and can change much with that order.", "The remaining notes are on the crystal's structure and ground state.", "r²SCAN puts the magnetic metals Cr, Fe and Co too low in energy beside many of their compounds, so one that has been made can seem unstable, most of all where that element is among its competing phases.", "r²SCAN can give a metal moments that are too large, or that the real one lacks, and can choose the wrong order."], "values": {"plasma_frequency_eV": 3.41, "rms_fermi_velocity_1e5_m_per_s": 4.39, "resistivity_times_mean_free_path_1e-16_ohm_m2": 19.9, "lowest_plasma_frequency_eV": 3.19, "highest_plasma_frequency_eV": 3.51, "resistivity_times_mean_free_path_along_best_axis_1e-16_ohm_m2": 18.8, "resistivity_times_mean_free_path_along_worst_axis_1e-16_ohm_m2": 22.5}, "structure": {"cell": {"a": 4.026, "c": 6.584}, "sites": [["Ti", "1a", 0, 0, 0], ["Fe", "1b", 0, 0, 0.5], ["Ga", "1c", 0.5, 0.5, 0], ["Ga", "4i", 0, 0.5, 0.2951]], "relaxed_in": "r²SCAN", "starting_structure": "a calculated one from the Alexandria database"}, "ground_state": {"method": "r²SCAN", "program": "dft", "energy_above_hull_meV_per_atom": 30, "magnetic_order": "antiferromagnetic"}, "notes_on_the_results": {"notes": ["The plasma frequency is 3.51 eV in the ab plane and 3.19 along c, with a root mean square of 3.41. On their own k-mesh, these sums have 0.35 states per eV and atom at the Fermi level.", "The resistivity times λ is 18.8 × 10⁻¹⁶ Ω m² in the ab plane and 22.5 along c, with a harmonic mean of 19.9."]}, "run_times": {"this_property": ["r²SCAN single point with band energies, 7 runs (14 atoms, 400 k-points, spin-polarised): from 26 s (bands at 100 k-points) to 76 s (bands at 320 k-points) on 16 vCPUs (AMD EPYC), summing to 6.5 min.", "BoltzTraP2, band interpolation and Boltzmann transport, 4 runs (14 atoms, 12 bands): from 4 s (46 irreducible k-points) to 7 s (625 irreducible k-points) on 4 vCPUs (AMD EPYC), summing to 21 s.", "Together these used 1.8 vCPU-hours."]}}